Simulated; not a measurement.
{"material": "amorphous Sc₀.₇Tm₀.₃O₀.₉₁N₀.₃₉ on GaN", "family": "amorphous insulators on GaN and silicon carbide", "design": {"channel": "GaN", "host": "Sc", "guest": "Tm", "share": 0.3, "nitrogen": 0.3}, "what": "one periodic stack of amorphous Sc₀.₇Tm₀.₃O₀.₉₁N₀.₃₉ and GaN(0001), with two interfaces", "formula": "Ga120Sc35Tm15H18N142O51", "method": "Quenched from the melt with the learned potential PET-MAD, and partly relaxed in r²SCAN (our DFT code) with the channel's inner planes held. The barriers use this stack's line-up, HSE06 edges for the channel, and dielectric-dependent PBE0 edges for the vibrating glass. The channel is two mirrored halves, whose backs are capped with hydrogen and face each other across a gap.", "check_against_measurements": {"summary": "Barriers for holes were compared with 18 photoemission values from three groups, mostly of simple oxides on GaN. A change of insulator within one group's values was 0.63 eV off, against 1.03 eV for predicting no change, but among the metal oxides alone it was hardly better than predicting no change. Barriers for electrons failed the same check (1.6 eV off, no better than no change), and oxynitrides, the interface's own dipole and the other properties are unchecked.", "properties": {"barrier for holes": {"bar": "missed, with an error in a change of 0.63 eV, where 0.5 was allowed and predicting no change gives 1.03", "least_change_taken_as_resolved": "0.65 eV"}}, "failed": {"barrier for electrons": "an error in a change of 1.63 eV, against a bar of 0.50 and 1.60 for predicting no change"}}, "known_limit": "Against 12 measured cases on GaN and SiC, ten of this method's conduction edges were within about 0.8 eV, as often high as low. MgO's was about 3 eV too low, and that of an oxide of Al and Ti 1.5 eV too high. So a change in the barrier for electrons between insulators was no better than predicting none. Where our DFT code holds a lanthanide's 4f shell in the core, it uses pslibrary's PAW files with an added f projector. That projector was set by agreement with VASP, so a repeat in VASP isn't wholly independent.", "caveats": ["The learned potential treated Tm as Lu. DFT has Tm with its 4f shell in the core, so the edges leave out any 4f levels.", "By our own rule, a cell is partly crystallised if its cations' strongest Bragg peak is over half a perfect crystal's. Glassy ones have 0.15 to 0.4 of it, and some lie between.", "The hybrid's gaps of these glasses can miss those of real films by about 2 eV either way. Silica's is 9.9 eV against a measured 8.9 (Afanas'ev and Stesmans, 2000), and MgO's barriers on GaN are 2.3 eV for holes and 0.1 for electrons, against a measured 1.2 and 2.8 (Supardan and colleagues, 2019)."], "quench_ps": 13.8, "partly_crystallised": false, "strongest_bragg_peak_of_the_cations": 0.257, "barriers_ev": {"electrons": 1.447, "holes": -0.766}, "r2scan_gap_at_one_k_point_ev": 1.17, "largest_force_left_ev_angstrom": 0.076, "structure_from_learned_potential": {"lattice_angstrom": [[9.567, 5.524, 0.0], [-9.567, 5.524, 0.0], [0.0, 0.0, 47.367]], "sites_fractional": [["Ga", 0.006, 0.5035, 0.5931], ["Ga", 0.1674, 0.8316, 0.5927], ["Ga", 0.0083, 0.0055, 0.5959], ["Ga", 0.1702, 0.3355, 0.592], ["Ga", 0.338, 0.6697, 0.5911], ["Ga", 0.3344, 0.1715, 0.5923], ["Ga", 0.5041, 0.503, 0.591], ["Ga", 0.6729, 0.8362, 0.5906], ["Ga", 0.5002, 0.9996, 0.5836], ["Ga", 0.6706, 0.3356, 0.5925], ["Ga", 0.8367, 0.6679, 0.5914], ["Ga", 0.8337, 0.1648, 0.5931], ["N", 0.1694, 0.6672, 0.5785], ["N", 0.3338, 0.0028, 0.5788], ["N", 0.1696, 0.1691, 0.5786], ["N", 0.3359, 0.5017, 0.5784], ["N", 0.505, 0.8357, 0.5772], ["N", 0.5038, 0.3339, 0.5789], ["N", 0.6705, 0.6675, 0.5776], ["N", 0.8406, 0.0045, 0.5791], ["N", 0.6686, 0.1681, 0.5788], ["N", 0.8379, 0.5001, 0.5793], ["N", 0.0042, 0.8365, 0.5792], ["N", 0.0001, 0.3342, 0.5797], ["Ga", 0.1664, 0.6664, 0.5374], ["Ga", 0.3308, 0.0003, 0.5366], ["Ga", 0.166, 0.1663, 0.5376], ["Ga", 0.3333, 0.4995, 0.5372], ["Ga", 0.5006, 0.8315, 0.5359], ["Ga", 0.5003, 0.3333, 0.5375], ["Ga", 0.6673, 0.6664, 0.5369], ["Ga", 0.8356, 0.0011, 0.5379], ["Ga", 0.6694, 0.1691, 0.5366], ["Ga", 0.8346, 0.5006, 0.5376], ["Ga", 0.0004, 0.8345, 0.538], ["Ga", 0.0003, 0.3338, 0.5379], ["N", 0.0, 0.5, 0.524], ["N", 0.1667, 0.8333, 0.524], ["N", 0.0, 0.0, 0.524], ["N", 0.1667, 0.3333, 0.524], ["N", 0.3333, 0.6667, 0.524], ["N", 0.3333, 0.1667, 0.524], ["N", 0.5, 0.5, 0.524], ["N", 0.6667, 0.8333, 0.524], ["N", 0.5, 0.0, 0.524], ["N", 0.6667, 0.3333, 0.524], ["N", 0.8333, 0.6667, 0.524], ["N", 0.8333, 0.1667, 0.524], ["Ga", 0.0, 0.5, 0.4827], ["Ga", 0.1667, 0.8333, 0.4827], ["Ga", 0.0, 0.0, 0.4827], ["Ga", 0.1667, 0.3333, 0.4827], ["Ga", 0.3333, 0.6667, 0.4827], ["Ga", 0.3333, 0.1667, 0.4827], ["Ga", 0.5, 0.5, 0.4827], ["Ga", 0.6667, 0.8333, 0.4827], ["Ga", 0.5, 0.0, 0.4827], ["Ga", 0.6667, 0.3333, 0.4827], ["Ga", 0.8333, 0.6667, 0.4827], ["Ga", 0.8333, 0.1667, 0.4827], ["N", 0.1667, 0.6667, 0.4692], ["N", 0.3333, 1.0, 0.4692], ["N", 0.1667, 0.1667, 0.4692], ["N", 0.3333, 0.5, 0.4692], ["N", 0.5, 0.8333, 0.4692], ["N", 0.5, 0.3333, 0.4692], ["N", 0.6667, 0.6667, 0.4692], ["N", 0.8333, 1.0, 0.4692], ["N", 0.6667, 0.1667, 0.4692], ["N", 0.8333, 0.5, 0.4692], ["N", 0.0, 0.8333, 0.4692], ["N", 1.0, 0.3333, 0.4692], ["Ga", 0.1667, 0.6667, 0.4279], ["Ga", 0.3333, 1.0, 0.4279], ["Ga", 0.1667, 0.1667, 0.4279], ["Ga", 0.3333, 0.5, 0.4279], ["Ga", 0.5, 0.8333, 0.4279], ["Ga", 0.5, 0.3333, 0.4279], ["Ga", 0.6667, 0.6667, 0.4279], ["Ga", 0.8333, 1.0, 0.4279], ["Ga", 0.6667, 0.1667, 0.4279], ["Ga", 0.8333, 0.5, 0.4279], ["Ga", 0.0, 0.8333, 0.4279], ["Ga", 1.0, 0.3333, 0.4279], ["N", 0.0, 0.5, 0.4143], ["N", 0.1667, 0.8333, 0.4143], ["N", 0.0, 0.0, 0.4143], ["N", 0.1667, 0.3333, 0.4143], ["N", 0.3333, 0.6667, 0.4143], ["N", 0.3333, 0.1667, 0.4143], ["N", 0.5, 0.5, 0.4143], ["N", 0.6667, 0.8333, 0.4143], ["N", 0.5, 0.0, 0.4143], ["N", 0.6667, 0.3333, 0.4143], ["N", 0.8333, 0.6667, 0.4143], ["N", 0.8333, 0.1667, 0.4143], ["Ga", 0.0, 0.5, 0.373], ["Ga", 0.1667, 0.8333, 0.373], ["Ga", 0.0, 0.0, 0.373], ["Ga", 0.1667, 0.3333, 0.373], ["Ga", 0.3333, 0.6667, 0.373], ["Ga", 0.3333, 0.1667, 0.373], ["Ga", 0.5, 0.5, 0.373], ["Ga", 0.6667, 0.8333, 0.373], ["Ga", 0.5, 0.0, 0.373], ["Ga", 0.6667, 0.3333, 0.373], ["Ga", 0.8333, 0.6667, 0.373], ["Ga", 0.8333, 0.1667, 0.373], ["N", 0.1667, 0.6667, 0.3595], ["N", 0.3333, 1.0, 0.3595], ["N", 0.1667, 0.1667, 0.3595], ["N", 0.3333, 0.5, 0.3595], ["N", 0.5, 0.8333, 0.3595], ["N", 0.5, 0.3333, 0.3595], ["N", 0.6667, 0.6667, 0.3595], ["N", 0.8333, 1.0, 0.3595], ["N", 0.6667, 0.1667, 0.3595], ["N", 0.8333, 0.5, 0.3595], ["N", 0.0, 0.8333, 0.3595], ["N", 1.0, 0.3333, 0.3595], ["H", 0.3333, 1.0, 0.338], ["H", 0.1667, 0.1667, 0.338], ["H", 0.3333, 0.5, 0.338], ["H", 0.5, 0.8333, 0.338], ["H", 0.6667, 0.6667, 0.338], ["H", 0.6667, 0.1667, 0.338], ["H", 0.8333, 0.5, 0.338], ["H", 0.0, 0.8333, 0.338], ["H", 1.0, 0.3333, 0.338], ["Ga", 0.9964, 0.5048, 0.9993], ["Ga", 0.1616, 0.8361, 0.0008], ["Ga", 0.9926, 0.0011, 1.0], ["Ga", 0.161, 0.334, 0.0073], ["Ga", 0.3327, 0.6709, 0.9997], ["Ga", 0.3335, 0.1659, 0.0068], ["Ga", 0.5007, 0.5029, 0.0071], ["Ga", 0.6693, 0.8397, 0.9942], ["Ga", 0.4979, 0.9961, 0.9978], ["Ga", 0.6645, 0.3294, 0.996], ["Ga", 0.8279, 0.6599, 0.9981], ["Ga", 0.8286, 0.1679, 0.9996], ["N", 0.1673, 0.6711, 0.0138], ["N", 0.3315, 0.9999, 0.0141], ["N", 0.1654, 0.1673, 0.0133], ["N", 0.331, 0.5002, 0.0134], ["N", 0.5021, 0.8314, 0.0131], ["N", 0.4987, 0.3345, 0.0138], ["N", 0.666, 0.6709, 0.0122], ["N", 0.8293, 0.0021, 0.0135], ["N", 0.6615, 0.1652, 0.013], ["N", 0.8249, 0.4959, 0.0135], ["N", 0.9915, 0.8325, 0.0132], ["N", 0.9966, 0.3354, 0.0141], ["Ga", 0.1666, 0.667, 0.0547], ["Ga", 0.3338, 0.9975, 0.0556], ["Ga", 0.1649, 0.1647, 0.0564], ["Ga", 0.3334, 0.5022, 0.0564], ["Ga", 0.5019, 0.8339, 0.0538], ["Ga", 0.5026, 0.3335, 0.0561], ["Ga", 0.6702, 0.6712, 0.0546], ["Ga", 0.8314, 0.9997, 0.0543], ["Ga", 0.6656, 0.1663, 0.054], ["Ga", 0.8319, 0.4995, 0.0542], ["Ga", 0.9985, 0.8325, 0.0544], ["Ga", 0.9965, 0.3334, 0.0557], ["N", 0.0, 0.5, 0.0683], ["N", 0.1667, 0.8333, 0.0683], ["N", 0.0, 0.0, 0.0683], ["N", 0.1667, 0.3333, 0.0683], ["N", 0.3333, 0.6667, 0.0683], ["N", 0.3333, 0.1667, 0.0683], ["N", 0.5, 0.5, 0.0683], ["N", 0.6667, 0.8333, 0.0683], ["N", 0.5, 0.0, 0.0683], ["N", 0.6667, 0.3333, 0.0683], ["N", 0.8333, 0.6667, 0.0683], ["N", 0.8333, 0.1667, 0.0683], ["Ga", 0.0, 0.5, 0.1097], ["Ga", 0.1667, 0.8333, 0.1097], ["Ga", 0.0, 0.0, 0.1097], ["Ga", 0.1667, 0.3333, 0.1097], ["Ga", 0.3333, 0.6667, 0.1097], ["Ga", 0.3333, 0.1667, 0.1097], ["Ga", 0.5, 0.5, 0.1097], ["Ga", 0.6667, 0.8333, 0.1097], ["Ga", 0.5, 0.0, 0.1097], ["Ga", 0.6667, 0.3333, 0.1097], ["Ga", 0.8333, 0.6667, 0.1097], ["Ga", 0.8333, 0.1667, 0.1097], ["N", 0.1667, 0.6667, 0.1232], ["N", 0.3333, 1.0, 0.1232], ["N", 0.1667, 0.1667, 0.1232], ["N", 0.3333, 0.5, 0.1232], ["N", 0.5, 0.8333, 0.1232], ["N", 0.5, 0.3333, 0.1232], ["N", 0.6667, 0.6667, 0.1232], ["N", 0.8333, 1.0, 0.1232], ["N", 0.6667, 0.1667, 0.1232], ["N", 0.8333, 0.5, 0.1232], ["N", 0.0, 0.8333, 0.1232], ["N", 1.0, 0.3333, 0.1232], ["Ga", 0.1667, 0.6667, 0.1645], ["Ga", 0.3333, 1.0, 0.1645], ["Ga", 0.1667, 0.1667, 0.1645], ["Ga", 0.3333, 0.5, 0.1645], ["Ga", 0.5, 0.8333, 0.1645], ["Ga", 0.5, 0.3333, 0.1645], ["Ga", 0.6667, 0.6667, 0.1645], ["Ga", 0.8333, 1.0, 0.1645], ["Ga", 0.6667, 0.1667, 0.1645], ["Ga", 0.8333, 0.5, 0.1645], ["Ga", 0.0, 0.8333, 0.1645], ["Ga", 1.0, 0.3333, 0.1645], ["N", 0.0, 0.5, 0.178], ["N", 0.1667, 0.8333, 0.178], ["N", 0.0, 0.0, 0.178], ["N", 0.1667, 0.3333, 0.178], ["N", 0.3333, 0.6667, 0.178], ["N", 0.3333, 0.1667, 0.178], ["N", 0.5, 0.5, 0.178], ["N", 0.6667, 0.8333, 0.178], ["N", 0.5, 0.0, 0.178], ["N", 0.6667, 0.3333, 0.178], ["N", 0.8333, 0.6667, 0.178], ["N", 0.8333, 0.1667, 0.178], ["Ga", 0.0, 0.5, 0.2193], ["Ga", 0.1667, 0.8333, 0.2193], ["Ga", 0.0, 0.0, 0.2193], ["Ga", 0.1667, 0.3333, 0.2193], ["Ga", 0.3333, 0.6667, 0.2193], ["Ga", 0.3333, 0.1667, 0.2193], ["Ga", 0.5, 0.5, 0.2193], ["Ga", 0.6667, 0.8333, 0.2193], ["Ga", 0.5, 0.0, 0.2193], ["Ga", 0.6667, 0.3333, 0.2193], ["Ga", 0.8333, 0.6667, 0.2193], ["Ga", 0.8333, 0.1667, 0.2193], ["N", 0.1667, 0.6667, 0.2328], ["N", 0.3333, 1.0, 0.2328], ["N", 0.1667, 0.1667, 0.2328], ["N", 0.3333, 0.5, 0.2328], ["N", 0.5, 0.8333, 0.2328], ["N", 0.5, 0.3333, 0.2328], ["N", 0.6667, 0.6667, 0.2328], ["N", 0.8333, 1.0, 0.2328], ["N", 0.6667, 0.1667, 0.2328], ["N", 0.8333, 0.5, 0.2328], ["N", 0.0, 0.8333, 0.2328], ["N", 1.0, 0.3333, 0.2328], ["H", 0.3333, 1.0, 0.2544], ["H", 0.1667, 0.1667, 0.2544], ["H", 0.3333, 0.5, 0.2544], ["H", 0.5, 0.8333, 0.2544], ["H", 0.6667, 0.6667, 0.2544], ["H", 0.6667, 0.1667, 0.2544], ["H", 0.8333, 0.5, 0.2544], ["H", 0.0, 0.8333, 0.2544], ["H", 1.0, 0.3333, 0.2544], ["Tm", 0.0302, 0.5259, 0.7596], ["O", 0.9419, 0.9956, 0.8045], ["O", 0.7025, 0.7614, 0.6794], ["Sc", 0.8872, 0.8816, 0.7649], ["Sc", 0.9792, 0.6825, 0.8255], ["Sc", 0.0411, 0.2056, 0.8755], ["N", 0.665, 0.802, 0.7863], ["N", 0.4422, 0.096, 0.7417], ["Sc", 0.3609, 0.2237, 0.7757], ["O", 0.0186, 0.5099, 0.6342], ["N", 0.9056, 0.205, 0.8441], ["O", 0.4634, 0.6604, 0.8877], ["Sc", 0.0775, 0.0976, 0.7223], ["Sc", 0.0458, 0.4286, 0.8335], ["N", 0.753, 0.6994, 0.7403], ["N", 0.2716, 0.54, 0.8118], ["O", 0.476, 0.1301, 0.6739], ["Sc", 0.4837, 0.0551, 0.8182], ["Tm", 0.4301, 0.2562, 0.8763], ["N", 0.4331, 0.8963, 0.8476], ["O", 0.9525, 0.9796, 0.9061], ["Tm", 0.7614, 0.2297, 0.8726], ["O", 0.376, 0.0803, 0.9008], ["N", 0.3391, 0.6126, 0.6857], ["Sc", 0.1632, 0.1845, 0.6577], ["O", 0.5749, 0.2248, 0.8491], ["O", 0.0797, 0.5289, 0.9082], ["Sc", 0.6995, 0.479, 0.9326], ["Sc", 0.6844, 0.1915, 0.6623], ["Sc", 0.2401, 0.8916, 0.7702], ["O", 0.5066, 0.4998, 0.6298], ["O", 0.6749, 0.3384, 0.632], ["O", 0.341, 0.7898, 0.9062], ["Tm", 0.2605, 0.8851, 0.8789], ["N", 0.998, 0.5185, 0.9611], ["O", 0.1554, 0.6668, 0.8558], ["Sc", 0.2931, 0.7278, 0.8195], ["Sc", 0.1058, 0.8297, 0.71], ["Sc", 0.9931, 0.3197, 0.651], ["N", 0.2956, 0.0446, 0.8021], ["O", 0.8453, 0.189, 0.9608], ["N", 0.1716, 0.4044, 0.8644], ["Sc", 0.5527, 0.8654, 0.8753], ["Tm", 0.8893, 0.2443, 0.7168], ["Sc", 0.5958, 0.5927, 0.8809], ["N", 0.5732, 0.3695, 0.7814], ["N", 0.881, 0.4784, 0.8454], ["N", 0.4635, 0.9611, 0.9597], ["O", 0.5148, 0.4554, 0.8481], ["Tm", 0.3803, 0.1999, 0.709], ["N", 0.023, 0.0083, 0.6356], ["N", 0.1771, 0.0424, 0.6904], ["O", 0.201, 0.8319, 0.6306], ["Sc", 0.8475, 0.0403, 0.9363], ["Tm", 0.2176, 0.6729, 0.6587], ["O", 0.2722, 0.8529, 0.6854], ["O", 0.7941, 0.64, 0.8942], ["Sc", 0.6054, 0.5983, 0.7712], ["O", 0.0034, 0.3585, 0.7913], ["O", 0.9523, 0.6604, 0.6886], ["O", 0.0799, 0.9346, 0.7467], ["O", 0.3651, 0.693, 0.6289], ["Tm", 0.6723, 0.4307, 0.8235], ["Sc", 0.9448, 0.5694, 0.8859], ["O", 0.3345, 0.1782, 0.6321], ["Sc", 0.2998, 0.4642, 0.7133], ["Tm", 0.1725, 0.6922, 0.9416], ["Sc", 0.644, 0.2473, 0.7621], ["Sc", 0.1474, 0.0732, 0.8219], ["O", 0.148, 0.7318, 0.7396], ["O", 0.8107, 0.6548, 0.9588], ["O", 0.1165, 0.4166, 0.7373], ["O", 0.8408, 0.6641, 0.6307], ["O", 0.156, 0.3286, 0.6309], ["O", 0.6351, 0.0352, 0.9011], ["Sc", 0.2496, 0.5881, 0.8844], ["Sc", 0.8462, 0.5192, 0.6556], ["O", 0.0445, 0.8698, 0.8471], ["Tm", 0.9763, 0.8434, 0.9411], ["O", 0.4104, 0.5196, 0.7519], ["O", 0.2601, 0.2431, 0.7384], ["O", 0.9953, 0.0229, 0.9616], ["O", 0.1427, 0.8467, 0.9624], ["Sc", 0.225, 0.4138, 0.7763], ["N", 0.6708, 0.1168, 0.7917], ["N", 0.8259, 0.3905, 0.7401], ["O", 0.3934, 0.868, 0.7885], ["O", 0.0618, 0.7802, 0.9038], ["O", 0.6779, 0.8265, 0.6286], ["O", 0.2234, 0.1856, 0.8588], ["O", 0.1123, 0.6977, 0.7957], ["O", 0.7179, 0.8108, 0.8632], ["Sc", 0.4924, 0.8168, 0.9408], ["O", 0.8643, 0.3484, 0.6778], ["O", 0.8162, 0.1771, 0.6323], ["O", 0.5315, 0.4239, 0.9061], ["N", 0.6283, 0.3134, 0.9576], ["O", 0.6873, 0.0786, 0.6956], ["O", 0.6667, 0.4421, 0.6815], ["Sc", 0.3095, 0.4022, 0.8353], ["Tm", 0.7005, 0.8471, 0.7176], ["Sc", 0.7699, 0.8159, 0.821], ["Sc", 0.8414, 0.8337, 0.6482], ["Sc", 0.5774, 0.9135, 0.7734], ["Tm", 0.469, 0.9679, 0.7092], ["O", 0.9209, 0.2173, 0.9053], ["Sc", 0.5071, 0.3508, 0.6525], ["Tm", 0.7823, 0.5432, 0.7178], ["O", 0.0455, 0.2323, 0.6868], ["O", 0.7905, 0.3863, 0.9057], ["Tm", 0.505, 0.659, 0.655], ["O", 0.33, 0.6545, 0.9608], ["O", 0.3672, 0.349, 0.6817], ["O", 0.5295, 0.8535, 0.7337], ["Sc", 0.9111, 0.836, 0.8791], ["Sc", 0.874, 0.1552, 0.8022], ["N", 0.2358, 0.2679, 0.8009], ["Sc", 0.2704, 0.9934, 0.6561], ["Sc", 0.9207, 0.3609, 0.9348], ["N", 0.6862, 0.8593, 0.9542], ["N", 0.7948, 0.6532, 0.8096], ["Tm", 0.5367, 0.124, 0.9314], ["N", 0.8795, 0.0332, 0.7382]]}, "structure_after_r2scan": {"lattice_angstrom": [[9.567, 5.524, 0.0], [-9.567, 5.524, 0.0], [0.0, 0.0, 47.367]], "sites_fractional": [["Ga", 0.0066, 0.5024, 0.5933], ["Ga", 0.168, 0.8316, 0.5935], ["Ga", 0.0073, 0.005, 0.5964], ["Ga", 0.1713, 0.3347, 0.5925], ["Ga", 0.3377, 0.669, 0.592], ["Ga", 0.3346, 0.1702, 0.5927], ["Ga", 0.505, 0.5023, 0.591], ["Ga", 0.6716, 0.8346, 0.591], ["Ga", 0.5004, 0.9991, 0.5844], ["Ga", 0.6715, 0.3354, 0.5926], ["Ga", 0.8371, 0.6674, 0.5917], ["Ga", 0.8344, 0.1641, 0.5935], ["N", 0.1699, 0.6671, 0.5787], ["N", 0.334, 0.0021, 0.5789], ["N", 0.1701, 0.1684, 0.5787], ["N", 0.3367, 0.5017, 0.5786], ["N", 0.5041, 0.8346, 0.5775], ["N", 0.504, 0.3328, 0.5788], ["N", 0.6712, 0.667, 0.5776], ["N", 0.8391, 0.0032, 0.5791], ["N", 0.6692, 0.1674, 0.5789], ["N", 0.8387, 0.5, 0.5792], ["N", 0.0047, 0.836, 0.5794], ["N", 0.0011, 0.3333, 0.5797], ["Ga", 0.1665, 0.6665, 0.5378], ["Ga", 0.3309, 0.0003, 0.537], ["Ga", 0.166, 0.1663, 0.538], ["Ga", 0.3333, 0.4996, 0.5376], ["Ga", 0.5005, 0.8314, 0.5363], ["Ga", 0.5002, 0.3331, 0.5377], ["Ga", 0.6675, 0.6664, 0.5371], ["Ga", 0.8354, 0.001, 0.5382], ["Ga", 0.6694, 0.1689, 0.5369], ["Ga", 0.8347, 0.5007, 0.5379], ["Ga", 0.0005, 0.8346, 0.5384], ["Ga", 0.0004, 0.3337, 0.5382], ["N", 0.0, 0.5, 0.524], ["N", 0.1667, 0.8333, 0.524], ["N", 0.0, 0.0, 0.524], ["N", 0.1667, 0.3333, 0.524], ["N", 0.3333, 0.6667, 0.524], ["N", 0.3333, 0.1667, 0.524], ["N", 0.5, 0.5, 0.524], ["N", 0.6667, 0.8333, 0.524], ["N", 0.5, 0.0, 0.524], ["N", 0.6667, 0.3333, 0.524], ["N", 0.8333, 0.6667, 0.524], ["N", 0.8333, 0.1667, 0.524], ["Ga", 0.0, 0.5, 0.4827], ["Ga", 0.1667, 0.8333, 0.4827], ["Ga", 0.0, 0.0, 0.4827], ["Ga", 0.1667, 0.3333, 0.4827], ["Ga", 0.3333, 0.6667, 0.4827], ["Ga", 0.3333, 0.1667, 0.4827], ["Ga", 0.5, 0.5, 0.4827], ["Ga", 0.6667, 0.8333, 0.4827], ["Ga", 0.5, 0.0, 0.4827], ["Ga", 0.6667, 0.3333, 0.4827], ["Ga", 0.8333, 0.6667, 0.4827], ["Ga", 0.8333, 0.1667, 0.4827], ["N", 0.1667, 0.6667, 0.4692], ["N", 0.3333, 1.0, 0.4692], ["N", 0.1667, 0.1667, 0.4692], ["N", 0.3333, 0.5, 0.4692], ["N", 0.5, 0.8333, 0.4692], ["N", 0.5, 0.3333, 0.4692], ["N", 0.6667, 0.6667, 0.4692], ["N", 0.8333, 1.0, 0.4692], ["N", 0.6667, 0.1667, 0.4692], ["N", 0.8333, 0.5, 0.4692], ["N", 0.0, 0.8333, 0.4692], ["N", 1.0, 0.3333, 0.4692], ["Ga", 0.1667, 0.6667, 0.4279], ["Ga", 0.3333, 1.0, 0.4279], ["Ga", 0.1667, 0.1667, 0.4279], ["Ga", 0.3333, 0.5, 0.4279], ["Ga", 0.5, 0.8333, 0.4279], ["Ga", 0.5, 0.3333, 0.4279], ["Ga", 0.6667, 0.6667, 0.4279], ["Ga", 0.8333, 1.0, 0.4279], ["Ga", 0.6667, 0.1667, 0.4279], ["Ga", 0.8333, 0.5, 0.4279], ["Ga", 0.0, 0.8333, 0.4279], ["Ga", 1.0, 0.3333, 0.4279], ["N", 0.0, 0.5, 0.4143], ["N", 0.1667, 0.8333, 0.4143], ["N", 0.0, 0.0, 0.4143], ["N", 0.1667, 0.3333, 0.4143], ["N", 0.3333, 0.6667, 0.4143], ["N", 0.3333, 0.1667, 0.4143], ["N", 0.5, 0.5, 0.4143], ["N", 0.6667, 0.8333, 0.4143], ["N", 0.5, 0.0, 0.4143], ["N", 0.6667, 0.3333, 0.4143], ["N", 0.8333, 0.6667, 0.4143], ["N", 0.8333, 0.1667, 0.4143], ["Ga", 0.0, 0.5, 0.373], ["Ga", 0.1667, 0.8333, 0.373], ["Ga", 0.0, 0.0, 0.373], ["Ga", 0.1667, 0.3333, 0.373], ["Ga", 0.3333, 0.6667, 0.373], ["Ga", 0.3333, 0.1667, 0.373], ["Ga", 0.5, 0.5, 0.373], ["Ga", 0.6667, 0.8333, 0.373], ["Ga", 0.5, 0.0, 0.373], ["Ga", 0.6667, 0.3333, 0.373], ["Ga", 0.8333, 0.6667, 0.373], ["Ga", 0.8333, 0.1667, 0.373], ["N", 0.1667, 0.6667, 0.3595], ["N", 0.3333, 1.0, 0.3595], ["N", 0.1667, 0.1667, 0.3595], ["N", 0.3333, 0.5, 0.3595], ["N", 0.5, 0.8333, 0.3595], ["N", 0.5, 0.3333, 0.3595], ["N", 0.6667, 0.6667, 0.3595], ["N", 0.8333, 1.0, 0.3595], ["N", 0.6667, 0.1667, 0.3595], ["N", 0.8333, 0.5, 0.3595], ["N", 0.0, 0.8333, 0.3595], ["N", 1.0, 0.3333, 0.3595], ["H", 0.3333, 1.0, 0.338], ["H", 0.1667, 0.1667, 0.338], ["H", 0.3333, 0.5, 0.338], ["H", 0.5, 0.8333, 0.338], ["H", 0.6667, 0.6667, 0.338], ["H", 0.6667, 0.1667, 0.338], ["H", 0.8333, 0.5, 0.338], ["H", 0.0, 0.8333, 0.338], ["H", 1.0, 0.3333, 0.338], ["Ga", 0.995, 0.5035, 0.9985], ["Ga", 0.1603, 0.8358, 0.0007], ["Ga", 0.9916, 0.9998, 0.999], ["Ga", 0.1613, 0.3327, 0.0066], ["Ga", 0.3337, 0.6698, 0.999], ["Ga", 0.3357, 0.1661, 0.0053], ["Ga", 0.5006, 0.5018, 0.0066], ["Ga", 0.6691, 0.8368, 0.9949], ["Ga", 0.4949, 0.9914, 0.997], ["Ga", 0.6623, 0.327, 0.9967], ["Ga", 0.8267, 0.6578, 0.9989], ["Ga", 0.8266, 0.1653, 0.9986], ["N", 0.1675, 0.6703, 0.0135], ["N", 0.3306, 0.9992, 0.014], ["N", 0.1659, 0.166, 0.0129], ["N", 0.3306, 0.499, 0.0136], ["N", 0.5016, 0.8293, 0.0133], ["N", 0.4981, 0.3342, 0.0146], ["N", 0.6656, 0.6688, 0.013], ["N", 0.8301, 0.0025, 0.0134], ["N", 0.6603, 0.1619, 0.0129], ["N", 0.8249, 0.494, 0.0138], ["N", 0.9904, 0.8318, 0.0134], ["N", 0.9957, 0.333, 0.0135], ["Ga", 0.1668, 0.6671, 0.0542], ["Ga", 0.3339, 0.9978, 0.0551], ["Ga", 0.1652, 0.1644, 0.0557], ["Ga", 0.3333, 0.5021, 0.056], ["Ga", 0.5016, 0.8336, 0.0537], ["Ga", 0.502, 0.3333, 0.056], ["Ga", 0.6697, 0.6707, 0.0546], ["Ga", 0.8315, 0.0001, 0.0539], ["Ga", 0.6654, 0.1655, 0.0536], ["Ga", 0.8319, 0.4992, 0.0541], ["Ga", 0.9981, 0.8326, 0.0543], ["Ga", 0.9961, 0.3331, 0.055], ["N", 0.0, 0.5, 0.0683], ["N", 0.1667, 0.8333, 0.0683], ["N", 0.0, 0.0, 0.0683], ["N", 0.1667, 0.3333, 0.0683], ["N", 0.3333, 0.6667, 0.0683], ["N", 0.3333, 0.1667, 0.0683], ["N", 0.5, 0.5, 0.0683], ["N", 0.6667, 0.8333, 0.0683], ["N", 0.5, 0.0, 0.0683], ["N", 0.6667, 0.3333, 0.0683], ["N", 0.8333, 0.6667, 0.0683], ["N", 0.8333, 0.1667, 0.0683], ["Ga", 0.0, 0.5, 0.1097], ["Ga", 0.1667, 0.8333, 0.1097], ["Ga", 0.0, 0.0, 0.1097], ["Ga", 0.1667, 0.3333, 0.1097], ["Ga", 0.3333, 0.6667, 0.1097], ["Ga", 0.3333, 0.1667, 0.1097], ["Ga", 0.5, 0.5, 0.1097], ["Ga", 0.6667, 0.8333, 0.1097], ["Ga", 0.5, 0.0, 0.1097], ["Ga", 0.6667, 0.3333, 0.1097], ["Ga", 0.8333, 0.6667, 0.1097], ["Ga", 0.8333, 0.1667, 0.1097], ["N", 0.1667, 0.6667, 0.1232], ["N", 0.3333, 1.0, 0.1232], ["N", 0.1667, 0.1667, 0.1232], ["N", 0.3333, 0.5, 0.1232], ["N", 0.5, 0.8333, 0.1232], ["N", 0.5, 0.3333, 0.1232], ["N", 0.6667, 0.6667, 0.1232], ["N", 0.8333, 1.0, 0.1232], ["N", 0.6667, 0.1667, 0.1232], ["N", 0.8333, 0.5, 0.1232], ["N", 0.0, 0.8333, 0.1232], ["N", 1.0, 0.3333, 0.1232], ["Ga", 0.1667, 0.6667, 0.1645], ["Ga", 0.3333, 1.0, 0.1645], ["Ga", 0.1667, 0.1667, 0.1645], ["Ga", 0.3333, 0.5, 0.1645], ["Ga", 0.5, 0.8333, 0.1645], ["Ga", 0.5, 0.3333, 0.1645], ["Ga", 0.6667, 0.6667, 0.1645], ["Ga", 0.8333, 1.0, 0.1645], ["Ga", 0.6667, 0.1667, 0.1645], ["Ga", 0.8333, 0.5, 0.1645], ["Ga", 0.0, 0.8333, 0.1645], ["Ga", 1.0, 0.3333, 0.1645], ["N", 0.0, 0.5, 0.178], ["N", 0.1667, 0.8333, 0.178], ["N", 0.0, 0.0, 0.178], ["N", 0.1667, 0.3333, 0.178], ["N", 0.3333, 0.6667, 0.178], ["N", 0.3333, 0.1667, 0.178], ["N", 0.5, 0.5, 0.178], ["N", 0.6667, 0.8333, 0.178], ["N", 0.5, 0.0, 0.178], ["N", 0.6667, 0.3333, 0.178], ["N", 0.8333, 0.6667, 0.178], ["N", 0.8333, 0.1667, 0.178], ["Ga", 0.0, 0.5, 0.2193], ["Ga", 0.1667, 0.8333, 0.2193], ["Ga", 0.0, 0.0, 0.2193], ["Ga", 0.1667, 0.3333, 0.2193], ["Ga", 0.3333, 0.6667, 0.2193], ["Ga", 0.3333, 0.1667, 0.2193], ["Ga", 0.5, 0.5, 0.2193], ["Ga", 0.6667, 0.8333, 0.2193], ["Ga", 0.5, 0.0, 0.2193], ["Ga", 0.6667, 0.3333, 0.2193], ["Ga", 0.8333, 0.6667, 0.2193], ["Ga", 0.8333, 0.1667, 0.2193], ["N", 0.1667, 0.6667, 0.2328], ["N", 0.3333, 1.0, 0.2328], ["N", 0.1667, 0.1667, 0.2328], ["N", 0.3333, 0.5, 0.2328], ["N", 0.5, 0.8333, 0.2328], ["N", 0.5, 0.3333, 0.2328], ["N", 0.6667, 0.6667, 0.2328], ["N", 0.8333, 1.0, 0.2328], ["N", 0.6667, 0.1667, 0.2328], ["N", 0.8333, 0.5, 0.2328], ["N", 0.0, 0.8333, 0.2328], ["N", 1.0, 0.3333, 0.2328], ["H", 0.3333, 1.0, 0.2544], ["H", 0.1667, 0.1667, 0.2544], ["H", 0.3333, 0.5, 0.2544], ["H", 0.5, 0.8333, 0.2544], ["H", 0.6667, 0.6667, 0.2544], ["H", 0.6667, 0.1667, 0.2544], ["H", 0.8333, 0.5, 0.2544], ["H", 0.0, 0.8333, 0.2544], ["H", 1.0, 0.3333, 0.2544], ["Tm", 0.0411, 0.5191, 0.7603], ["O", 0.9492, 0.9874, 0.8051], ["O", 0.699, 0.752, 0.6793], ["Sc", 0.8974, 0.8753, 0.7653], ["Sc", 0.9964, 0.6782, 0.827], ["Sc", 0.0493, 0.2005, 0.8759], ["N", 0.6726, 0.79, 0.7856], ["N", 0.4563, 0.0985, 0.7424], ["Sc", 0.3699, 0.2137, 0.7762], ["O", 0.0179, 0.5063, 0.6337], ["N", 0.9227, 0.2054, 0.8438], ["O", 0.4771, 0.6632, 0.8927], ["Sc", 0.0904, 0.0942, 0.7239], ["Sc", 0.0645, 0.4288, 0.8341], ["N", 0.7683, 0.6925, 0.7404], ["N", 0.2883, 0.534, 0.8125], ["O", 0.4838, 0.1307, 0.6738], ["Sc", 0.4964, 0.0484, 0.8191], ["Tm", 0.4393, 0.2509, 0.8772], ["N", 0.4482, 0.891, 0.8486], ["O", 0.9495, 0.9731, 0.9052], ["Tm", 0.7817, 0.2477, 0.8697], ["O", 0.3991, 0.0755, 0.9003], ["N", 0.3312, 0.605, 0.686], ["Sc", 0.164, 0.1787, 0.658], ["O", 0.5854, 0.2214, 0.8494], ["O", 0.0861, 0.5249, 0.9087], ["Sc", 0.7019, 0.4701, 0.9345], ["Sc", 0.6919, 0.193, 0.6631], ["Sc", 0.2482, 0.8808, 0.7717], ["O", 0.5109, 0.4953, 0.6294], ["O", 0.6792, 0.338, 0.6318], ["O", 0.3365, 0.7811, 0.9067], ["Tm", 0.2671, 0.8813, 0.8786], ["N", 0.9966, 0.5147, 0.9605], ["O", 0.1666, 0.659, 0.8553], ["Sc", 0.309, 0.7218, 0.8203], ["Sc", 0.1137, 0.8273, 0.7107], ["Sc", 0.9986, 0.3181, 0.6515], ["N", 0.306, 0.037, 0.8031], ["O", 0.8325, 0.1807, 0.9596], ["N", 0.1861, 0.401, 0.8658], ["Sc", 0.5705, 0.8594, 0.876], ["Tm", 0.8984, 0.2377, 0.7171], ["Sc", 0.6026, 0.5883, 0.8829], ["N", 0.5811, 0.3651, 0.7821], ["N", 0.8885, 0.4679, 0.8483], ["N", 0.4545, 0.946, 0.9596], ["O", 0.5249, 0.4533, 0.8496], ["Tm", 0.3999, 0.2105, 0.7097], ["N", 0.016, 0.008, 0.6357], ["N", 0.1877, 0.0456, 0.6906], ["O", 0.2046, 0.8342, 0.631], ["Sc", 0.8317, 0.029, 0.9342], ["Tm", 0.2126, 0.6706, 0.66], ["O", 0.2804, 0.8544, 0.6863], ["O", 0.8016, 0.6411, 0.8971], ["Sc", 0.6116, 0.5884, 0.7701], ["O", 0.0207, 0.3586, 0.792], ["O", 0.9661, 0.6559, 0.6876], ["O", 0.0925, 0.9331, 0.7473], ["O", 0.3618, 0.6885, 0.6297], ["Tm", 0.6796, 0.4292, 0.8244], ["Sc", 0.9496, 0.5666, 0.8884], ["O", 0.3363, 0.1749, 0.6322], ["Sc", 0.3, 0.457, 0.713], ["Tm", 0.1785, 0.6975, 0.9419], ["Sc", 0.6549, 0.2434, 0.7633], ["Sc", 0.1562, 0.0662, 0.8225], ["O", 0.1538, 0.727, 0.74], ["O", 0.8056, 0.6451, 0.9601], ["O", 0.1218, 0.4051, 0.7378], ["O", 0.8417, 0.6631, 0.6308], ["O", 0.1615, 0.3283, 0.6311], ["O", 0.6416, 0.994, 0.9086], ["Sc", 0.2592, 0.5855, 0.8859], ["Sc", 0.85, 0.5167, 0.6551], ["O", 0.0628, 0.864, 0.8487], ["Tm", 0.9655, 0.8346, 0.9407], ["O", 0.4201, 0.517, 0.751], ["O", 0.2724, 0.242, 0.7392], ["O", 0.9907, 0.0188, 0.9609], ["O", 0.1341, 0.8426, 0.9629], ["Sc", 0.2374, 0.4075, 0.7766], ["N", 0.6842, 0.1123, 0.7928], ["N", 0.836, 0.3827, 0.7411], ["O", 0.4061, 0.8638, 0.7894], ["O", 0.0681, 0.7772, 0.9046], ["O", 0.6703, 0.8188, 0.6287], ["O", 0.232, 0.1775, 0.8595], ["O", 0.1256, 0.6898, 0.7965], ["O", 0.7233, 0.8009, 0.8629], ["Sc", 0.4983, 0.8078, 0.9393], ["O", 0.8723, 0.3492, 0.6783], ["O", 0.8201, 0.1775, 0.6325], ["O", 0.5381, 0.4185, 0.9071], ["N", 0.6093, 0.3033, 0.9593], ["O", 0.6956, 0.0778, 0.6954], ["O", 0.6712, 0.433, 0.6819], ["Sc", 0.3206, 0.3944, 0.836], ["Tm", 0.7065, 0.8379, 0.7184], ["Sc", 0.7771, 0.8078, 0.8208], ["Sc", 0.8357, 0.83, 0.648], ["Sc", 0.59, 0.9089, 0.7741], ["Tm", 0.4787, 0.9667, 0.7099], ["O", 0.9206, 0.2124, 0.904], ["Sc", 0.5106, 0.3469, 0.6524], ["Tm", 0.7966, 0.5352, 0.7175], ["O", 0.0542, 0.2339, 0.6866], ["O", 0.7935, 0.3794, 0.9075], ["Tm", 0.4981, 0.6465, 0.6559], ["O", 0.3312, 0.6466, 0.9606], ["O", 0.3782, 0.3556, 0.6817], ["O", 0.5397, 0.8533, 0.7345], ["Sc", 0.9188, 0.8311, 0.8787], ["Sc", 0.8903, 0.1542, 0.8021], ["N", 0.2444, 0.2601, 0.8014], ["Sc", 0.2824, 0.9951, 0.6574], ["Sc", 0.9326, 0.3577, 0.934], ["N", 0.6858, 0.8487, 0.9556], ["N", 0.8124, 0.6508, 0.8116], ["Tm", 0.5524, 0.1159, 0.9325], ["N", 0.8892, 0.0281, 0.7388]]}, "definitions": "The barrier for holes is the channel's valence edge less the insulator's, and that for electrons is the insulator's conduction edge less the channel's. By our own rule, the glass's valence edge passes over one filled level for every 20 anions, which in oxides usually puts it 0.2 to 0.7 eV under the highest, and with nitrogen can put it further. Its conduction edge passes over up to as many empty levels that are spread over fewer than ten atoms.", "run_times": ["r²SCAN and HSE06 on the channel's crystal in our DFT code (4 atoms): 11 s on 16 vCPUs (Intel Xeon).", "melt, quench and vibrations of the glass with PET-MAD, 6 runs (106 atoms): 1,548 to 1,839 s each on 4 vCPUs (AMD EPYC).", "r²SCAN relaxation of the glass in our DFT code, 6 runs (106 atoms): 360 to 896 s each on 16 vCPUs (Intel Xeon).", "levels of the glass in our DFT code, once with HSE06 and twice with dielectric-dependent PBE0, 6 runs (106 atoms): 479 to 901 s each on 16 vCPUs (Intel Xeon).", "melt and quench of the insulator on the channel with PET-MAD, 10 runs (291 atoms): 1,025 to 1,827 s each on 16 vCPUs (AMD EPYC).", "r²SCAN relaxation of the stack in our DFT code, 10 runs (381 atoms): 615 to 1,310 s each on 16 vCPUs (Intel Xeon)."]}